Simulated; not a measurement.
{"film": "amorphous Ga–Zn oxide (Ga:Zn = 5:1)", "defect": "one H in an oxygen vacancy", "method": "Plane-wave PAW DFT in VASP 6.6.1, with the potentials In_d, Ga_d_GW, Zn, O and H, at 450 eV, in a periodic amorphous cell of about 72 metal atoms, made self-consistent at the one k-point (¼, ¼, ¼). Each run begins with a rough one in PBEsol, which in a charged cell gives a BRMIX warning, as it starts from neutral atoms. Every run is a single point at a structure that r²SCAN relaxed in our DFT code, in a cell that a learned potential had quenched. A defect's structure is a minimum from a search about one site. It needn't be the lowest there, nor its charge the stable one. The cell has one defect for about 100 O, and a uniform background cancels any charge. Its O are matched to the perfect film's by the least movement, which also names any vacant site, and a distance from the defect is from the nearest of that site and its H. r²SCAN and LAK are meta-GGAs, and HSE06 is a screened hybrid. A hyperfine coupling, as ESR or ENDOR sees it, is between the cell's one unpaired electron and a nucleus, with the atoms at rest, scalar relativity and no spin–orbit coupling. It has an isotropic (Fermi contact) part and a dipolar one, and its principal values include both. The core's polarisation is included for O, and left out for the metals. The nuclear g-factors are 5.586 for ¹H, −0.758 for ¹⁷O, 1.231 for ¹¹⁵In, 1.344 for ⁶⁹Ga and 0.350 for ⁶⁷Zn, from PySCF's table. An atom's spin is that within its own sphere, so the atoms' spins add up to less than one, and H's small sphere holds only about 37% of a neutral H atom's. The spread is the share of the atoms over which the spin lies, by the participation ratio of their spins' sizes. The pattern's standard deviation is that in field of all the ESR lines together, resolved splittings included, from the couplings of all the cell's In, Ga and H, taken as those isotopes, over all directions, at a g of 2 and in a much greater field. It isn't one line's width, and where one nucleus gives most of it, ESR may see separate lines. In, Ga and Zn count as bonded to O within 2.65, 2.35 and 2.5 Å, and to H within 2.45, 2.2 and 2.25, and H to O within 1.3.", "film's_making": "The film is modelled by 8 cubic, periodic and stoichiometric cells of 174 atoms, with no surface and no hydrogen of their own. A learned potential cooled each from a melt, at 10 K/ps from 1,900 to 700 K, at no pressure. r²SCAN relaxed the cells to zero pressure, though a cube keeps a shear stress of about 1 GPa, and aged them: it put a vacancy (neutral, and +2) or a proton at each O, or a hydride beside each metal atom, relaxed, undid that and relaxed again, and kept any form that was over 0.04 eV lower with no O–O or metal–metal bond. A wider search can still find lower ones. A sputtered or ALD film isn't made so, and its structure may differ.", "known_errors": "Such a form is almost never the stable one, and many sites have none. Of about 2,100, 99% lay over the mean of the two neighbouring charges in HSE06, and a neutral H atom by 1.7 to 3.2 eV. In eight small radicals in r²SCAN, each element's largest principal values were on average within 3% of those of PySCF with all electrons. In another, whose spin lies in a p orbital of O, r²SCAN's isotropic part there was 50% too large, and HSE06's 4%. At a Zn with spin in its d shell, the core's term that is left out can exceed the isotropic coupling. In six defects' cells in r²SCAN, four k-points moved the largest isotropic coupling by at most 3%, though in three the gap closed, so a larger cell, which wasn't tried, might not hold the electron so. LAK's and HSE06's values are at r²SCAN's structure, and would differ at their own. No second code has repeated a film.", "lab_check": "Against the largest principal values at ten nuclei, of interstitial Zn in ZnSe, H in CaF₂, muonium in MgO and the radicals ZnH, GaO and InO, HSE06's median miss was 5%, with eight within 30%, which passes our bars of 15% and three quarters. r²SCAN's was 5%, and LAK's 6%. But the only Ga and In among them, in GaO and InO, were 46 and 68% too small in HSE06, 30 and 44% in r²SCAN, and 10 and 12% in LAK. We found no measured coupling of a vacancy, or in a film.", "series": "Hyperfine couplings: single H atoms in oxygen vacancies in amorphous Ga–Zn oxide (Ga:Zn = 5:1)", "cell": {"name": "cell 4, site 169", "atoms_with_no_defect": "Ga60 Zn12 O102", "side_Å": 12.78, "film's_density_g/cm³": 5.2}, "charge": "0", "hydrogen_is": "H on metal", "metals_about_the_vacant_site_in_the_perfect_film": "Ga3", "atoms_within_4_Å_of_the_defect_or_described_below,_by_their_numbers_in_this_cell,_xyz_in_Å": "the vacant site: -0.41 0.72 0.07; H 173: 0.00 0.00 0.00; Ga 46: 0.77 1.67 0.29; Ga 37: -0.97 -1.19 0.66; Ga 53: -1.89 1.74 0.49; O 132: -2.52 -0.02 0.63; O 120: 2.31 0.84 -0.30; O 115: 0.94 1.73 2.17; O 98: -0.75 -0.60 2.57; O 172: -1.45 -2.17 -1.06; O 163: -0.06 -2.82 0.89; O 127: 1.00 3.21 -0.77; O 78: -1.76 2.38 2.25; Ga 59: -0.56 1.14 3.21; O 129: -3.00 2.52 -0.70; O 87: 2.74 -0.81 1.93; Ga 11: 2.60 1.31 -2.03; Ga 24: 3.61 -0.49 0.37; O 103: 1.20 1.82 -3.13; Ga 6: 2.23 0.50 2.96; O 119: 3.21 -1.80 -0.87; Zn 63: -4.05 0.78 -1.12; Ga 54: -0.53 -3.79 -0.83; O 107: -3.22 -0.25 -2.53; Ga 14: 2.21 4.37 -0.09", "about_this_form": ["A wider search in r²SCAN has since found a lower form at this site and charge.", "The perfect film here is a lower form of the cell, to which the search for this defect led."], "electrons": "one more than O²⁻, OH⁻, H⁻ and H₂ need", "energy_over_the_mean_of_the_two_neighbouring_charges'_forms_in_HSE06_in_dft,_which_is_positive_if_this_form_is_never_the_stable_one_eV": 1.35, "spin's_spread": {"r²SCAN": 0.044, "LAK": 0.044, "HSE06": 0.041}, "atom_with_the_most_spin_in_its_sphere": {"r²SCAN": "Ga 53", "LAK": "Ga 53", "HSE06": "Ga 53"}, "nuclei,_which_are_any_H_and_the_atoms_with_the_most_spin_or_contact_density": [{"nucleus": "¹H of atom 173", "neighbours_(and_how_many_O_each_metal_has)": "Ga at 1.68 Å (4 O), Ga at 1.86 Å (3 O); nearest O at 2.48 and 2.60 Å", "spin_in_s,_p_and_d": {"r²SCAN": "0.053 0.002 0.000", "LAK": "0.049 0.002 0.000", "HSE06": "0.050 0.002 0.000"}, "isotropic_coupling_MHz": {"r²SCAN": 207, "LAK": 191, "HSE06": 192}, "principal_values_MHz": {"r²SCAN": [200, 204, 219], "LAK": [183, 187, 202], "HSE06": [184, 188, 204]}}, {"nucleus": "⁶⁹Ga of atom 53", "neighbours": "O at 1.80, 1.88 and 1.88 Å; nearest metal Ga at 2.67 Å", "from_the_defect_Å": 1.84, "in_the_perfect_film": "O at 1.80, 1.86, 1.86 and 1.87 Å; nearest metal Zn at 2.78 Å", "moved_from_there_Å": 0.2, "spin_in_s,_p_and_d": {"r²SCAN": "0.083 0.107 0.011", "LAK": "0.086 0.109 0.010", "HSE06": "0.086 0.110 0.013"}, "isotropic_coupling_MHz": {"r²SCAN": 1605, "LAK": 1651, "HSE06": 1627}, "principal_values_MHz": {"r²SCAN": [1533, 1535, 1746], "LAK": [1575, 1576, 1803], "HSE06": [1554, 1555, 1773]}}, {"nucleus": "⁶⁹Ga of atom 46", "neighbours": "O at 1.84, 1.88 and 1.89 Å; H at 1.86 Å; nearest metal Ga at 2.67 Å", "from_the_defect_Å": 1.53, "in_the_perfect_film": "O at 1.81, 1.83, 1.86 and 1.87 Å; nearest metal Ga at 2.97 Å", "moved_from_there_Å": 0.38, "spin_in_s,_p_and_d": {"r²SCAN": "0.034 0.045 0.019", "LAK": "0.034 0.046 0.018", "HSE06": "0.037 0.049 0.020"}, "isotropic_coupling_MHz": {"r²SCAN": 660, "LAK": 640, "HSE06": 687}, "principal_values_MHz": {"r²SCAN": [617, 625, 738], "LAK": [594, 602, 725], "HSE06": [643, 650, 769]}}, {"nucleus": "⁶⁹Ga of atom 37", "neighbours": "O at 1.87, 1.94, 2.02 and 2.04 Å; H at 1.68 Å; nearest metal Ga at 3.02 Å", "from_the_defect_Å": 1.68, "in_the_perfect_film": "O at 1.89, 1.94, 1.95, 2.01 and 2.06 Å; nearest metal Ga at 2.83 Å", "moved_from_there_Å": 0.15, "spin_in_s,_p_and_d": {"r²SCAN": "0.022 0.035 0.008", "LAK": "0.022 0.034 0.007", "HSE06": "0.023 0.035 0.008"}, "isotropic_coupling_MHz": {"r²SCAN": 422, "LAK": 389, "HSE06": 414}, "principal_values_MHz": {"r²SCAN": [397, 398, 470], "LAK": [365, 367, 437], "HSE06": [389, 390, 462]}}, {"nucleus": "¹⁷O of atom 127", "neighbours_(and_how_many_O_each_metal_has)": "Ga at 1.82 Å (4 O), Ga at 1.88 Å (3 O), Zn at 2.18 Å (5 O)", "from_the_defect_Å": 2.97, "in_the_perfect_film": "Ga at 1.81 Å (4 O), Ga at 1.87 Å (4 O), Zn at 2.23 Å (5 O)", "moved_from_there_Å": 0.07, "spin_in_s,_p_and_d": {"r²SCAN": "0.007 0.054 0.000", "LAK": "0.007 0.058 0.000", "HSE06": "0.007 0.051 0.000"}, "isotropic_coupling_MHz": {"r²SCAN": -62.2, "LAK": -65.0, "HSE06": -59.8}, "principal_values_MHz": {"r²SCAN": [-51.4, -51.7, -83.7], "LAK": [-54.4, -54.7, -86.1], "HSE06": [-49.4, -49.6, -80.5]}}, {"nucleus": "¹⁷O of atom 129", "neighbours_(and_how_many_O_each_metal_has)": "Ga at 1.80 Å (3 O), Ga at 1.85 Å (5 O), Zn at 2.07 Å (5 O)", "from_the_defect_Å": 3.24, "in_the_perfect_film": "Ga at 1.80 Å (4 O), Ga at 1.85 Å (5 O), Zn at 2.09 Å (5 O)", "moved_from_there_Å": 0.05, "spin_in_s,_p_and_d": {"r²SCAN": "0.003 0.054 0.000", "LAK": "0.004 0.059 0.000", "HSE06": "0.003 0.050 0.000"}, "isotropic_coupling_MHz": {"r²SCAN": -28.5, "LAK": -31.1, "HSE06": -25.6}, "principal_values_MHz": {"r²SCAN": [-16.9, -17.5, -51.1], "LAK": [-19.5, -20.1, -53.9], "HSE06": [-14.7, -15.4, -46.6]}}, {"nucleus": "⁶⁹Ga of atom 14", "neighbours": "O at 1.82, 1.86, 1.87 and 1.95 Å; nearest metal Ga at 2.98 Å", "from_the_defect_Å": 4.5, "in_the_perfect_film": "O at 1.81, 1.86, 1.87 and 1.94 Å; nearest metal Ga at 2.97 Å", "moved_from_there_Å": 0.09, "spin_in_s,_p_and_d": {"r²SCAN": "0.003 0.003 0.001", "LAK": "0.003 0.003 0.001", "HSE06": "0.003 0.003 0.001"}, "isotropic_coupling_MHz": {"r²SCAN": 63.4, "LAK": 59.2, "HSE06": 53.5}, "principal_values_MHz": {"r²SCAN": [60.7, 61.3, 68.3], "LAK": [56.2, 56.9, 64.5], "HSE06": [50.9, 51.5, 58.0]}}], "ESR_pattern's_standard_deviation_mT": {"whole": {"r²SCAN": 71.6, "LAK": 72.7, "HSE06": 72.8}, "without_the_nucleus_that_adds_most": {"r²SCAN": 31.7, "LAK": 30.4, "HSE06": 32.4}}, "run_times": ["r²SCAN single point with spin, and hyperfine couplings, in VASP (174 atoms): 1,574 s on 16 vCPUs (Intel Xeon).", "LAK single point with spin, and hyperfine couplings, in VASP (174 atoms): 1,514 s on 16 vCPUs (Intel Xeon).", "HSE06 single point with spin, and hyperfine couplings, in VASP (174 atoms): 2,430 s on 32 vCPUs (Intel Xeon)."]}